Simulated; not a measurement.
{"title": "The residual resistivity of CoSi2 (fluorite) with O between the sites, 5.8 for each 100 of all its sites", "composition, at.%": {"Co": 31.5, "Si": 63.0, "O": 5.5}, "the perfect crystal": "CoSi2 (fluorite), Fm-3m (225)", "series": ["The residual resistivity of CoSi2 (fluorite) with O between the sites", "The residual resistivity of CoSi2 (fluorite) with defects, about 6 for each 100 of all the crystal's sites", "The residual resistivity of conductors with O between the sites, about 6 for each 100 of all the crystal's sites"], "method": "The Kubo–Greenwood formula, summed by our own script on the levels and velocities of plane-wave PAW DFT in VASP 6.6.1, in r²SCAN, PBEsol and LDA, all on structures that PBEsol relaxed at 520 eV on 2×2×2 k-points. Each method has one self-consistent run on each cell, on 8 other inequivalent k-points, at 400 eV, with a Gaussian smearing of 0.1 eV and the PBE PAW datasets O, Si and Co. These cells have no spin, since PBEsol, begun with parallel moments, had kept none over 0.15 μB by the end of its relaxation, though its iterations can lose weak ones. A periodic cell conducts perfectly by itself, so each one's conductivity, as a mean over directions, was summed with an added scattering rate η of 0.1 to 0.5 eV (a Lorentzian's half width), and fitted to 1/(ρ + aη) + cη. The result is the cells' mean ρ, and the extrapolation is our own. The atoms are at rest, so it leaves out phonons, as well as grain boundaries, surfaces, spin–orbit coupling and localisation beyond the cell.", "structures found by": "Three supercells of different shapes each had 69 Co and 138 Si sites. In each, 12 O atoms were put at random, but at least 2.45 Å apart, on images of one place. That place is the lowest that the learned potential PET-MAD found for a lone one, by relaxing it from 5 holes and points between neighbours. Each cell was shaken and relaxed on PET-MAD, and PBEsol then relaxed its atoms and its cell. The disorder is frozen in, and wasn't annealed. We didn't calculate whether the crystal would hold so much, or would hold it in this form, so a real film may instead have other defects, clusters or a second phase.", "our tests": "We compared about 680 of our results with about 3 defects for each 100 sites, in PBEsol, with the dilute limit by another method and program, which they needn't match exactly. In hosts with ample carriers, about 530 defects with no spin gave a median of 0.99 times that limit, with four fifths between 0.78 and 1.22 times, and all between 0.3 and 2.5. Another 70 weak scatterers, whose limit is under 5 µΩ·cm, gave 0.8 to 2.3 times, and 34 that were run with spin 0.2 to 1.9. In semimetals and other hosts with few carriers, 46 gave 0.1 to 3.3 times. That leaves out the cases that we call unresolved and ten whose guests lay in another place, and no larger amount was compared. The functionals share these errors, so their spread is no bound on them.", "lab check": "This method narrowly passed its lab check on crystals. r²SCAN (or PBEsol, for three with moments) was off by a factor of 1.32 on average, where our limit for passing is 1.35, against the measured residual resistivities of 21 crystals with 2 to 26% of vacancies or solutes. It gave 0.6 to 1.3 times the measured value, but 3.5 times for one nitride whose perfect crystal is unstable. It put in the right order all ten pairs that differ only in amount, and whose measured values differ by over 20%. None had interstitials or exchanged atoms, and none was of NiAl, TiN, Ru, Mo, Rh or Ir.", "doubts": ["Some of these results are doubtful; see the notes after them."], "results": {"r²SCAN": {"the same from each cell alone, µΩ·cm": [53.5, 52.7, 71.0], "the same from η of 0.2 to 0.6 eV, µΩ·cm": 63.0, "the same for the perfect crystal, which should give zero, µΩ·cm": 0.3, "states at the Fermi level, per eV and atom": 0.25, "the perfect crystal's states there": 0.31}, "PBEsol": {"the same from each cell alone, µΩ·cm": [54.0, 54.3, 68.0], "the same from η of 0.2 to 0.6 eV, µΩ·cm": 62.5, "the same for the perfect crystal, which should give zero, µΩ·cm": 0.4, "states at the Fermi level, per eV and atom": 0.27, "the perfect crystal's states there": 0.34}, "LDA": {"the same from each cell alone, µΩ·cm": [53.8, 54.4, 67.9], "the same from η of 0.2 to 0.6 eV, µΩ·cm": 62.4, "the same for the perfect crystal, which should give zero, µΩ·cm": 0.4, "states at the Fermi level, per eV and atom": 0.27, "the perfect crystal's states there": 0.34}}, "the methods' range, as % of their mean": 1, "the resistivity over the number of defects for each 100 of all the sites, µΩ·cm": {"r²SCAN": 10, "PBEsol": 10, "LDA": 10}, "each element's rough share of the states at the Fermi level within the atoms' spheres, in r²SCAN, %": {"Co": 77, "Si": 21, "O": 2}, "the relaxed cells, in PBEsol": {"density, g/cm³": 4.99, "the perfect crystal's density, g/cm³": 5.09, "swelling over the perfect crystal with as many sites, % by volume (unsure by 0.5 points or more)": 4.6, "a guest's mean number of host atoms within 1.25 times its distance from the second nearest": {"Si": 2.0, "Co": 1.9}, "the largest principal strain of any cell against the perfect crystal, at equal volumes, % (unsure by up to 2 points)": 0.6, "rms move of the atoms from their sites, Å": 0.16, "shortest and typical distance from an atom of the first element to the nearest of the second, Å": {"O–O": [2.53, 3.81], "O–Co": [1.8, 1.98], "O–Si": [1.66, 1.68], "Co–Co": [3.51, 3.72], "Co–Si": [2.13, 2.22], "Si–Si": [2.33, 2.6]}}, "the first cell": {"vectors, Å": [[5.36, -8.149, 8.085], [-10.738, -8.148, -2.682], [8.048, -8.128, -10.764]], "atoms, Å": [["O", -1.28, -16.3, 1.48], ["O", -1.12, -8.06, -4.11], ["O", 3.95, -12.14, -8.11], ["O", -1.27, -18.99, -4.1], ["O", 1.08, -6.67, -2.82], ["O", 6.48, -16.28, -1.57], ["O", 4.2, -13.61, -1.23], ["O", -1.26, -10.83, 1.49], ["O", 1.35, -6.88, 2.65], ["O", 7.95, -17.72, -3.79], ["O", 8.07, -9.49, -9.34], ["O", 1.25, -16.29, -9.33], ["Si", 1.42, -14.62, -9.33], ["Si", 4.02, -12.2, -6.43], ["Si", 4.18, -12.36, -9.76], ["Si", 6.7, -9.5, -6.66], ["Si", 6.4, -9.59, -9.32], ["Si", -1.37, -14.9, -9.41], ["Si", 1.34, -17.66, -6.64], ["Si", 4.01, -14.92, -4.01], ["Si", 4.02, -14.93, -6.64], ["Si", 6.73, -12.15, -4.07], ["Si", 6.71, -12.22, -6.67], ["Si", -1.33, -17.59, -6.76], ["Si", -1.34, -17.69, -9.37], ["Si", 1.34, -14.87, -6.65], ["Si", 3.89, -17.62, -4.0], ["Si", 6.95, -14.63, -1.58], ["Si", 6.68, -14.83, -4.11], ["Si", 9.46, -12.51, -1.27], ["Si", 9.41, -12.23, -4.05], ["Si", 1.32, -17.6, -4.0], ["Si", 6.39, -17.92, -1.16], ["Si", 4.01, -6.8, -6.71], ["Si", 9.48, -14.99, -1.29], ["Si", 1.31, -20.4, -1.32], ["Si", 1.38, -20.41, -3.98], ["Si", 3.88, -17.79, -1.34], ["Si", -1.39, -12.28, -9.39], ["Si", 1.28, -9.49, -6.65], ["Si", -1.34, -14.92, -6.73], ["Si", 1.33, -12.2, -4.01], ["Si", 1.29, -12.2, -6.67], ["Si", 4.01, -9.46, -4.03], ["Si", 3.98, -9.45, -6.67], ["Si", -4.01, -14.93, -6.74], ["Si", -4.03, -14.95, -9.39], ["Si", -1.36, -12.24, -6.72], ["Si", 1.34, -14.9, -4.03], ["Si", 4.05, -11.91, -1.33], ["Si", 4.03, -12.15, -3.97], ["Si", 6.68, -9.42, -1.36], ["Si", 6.71, -9.47, -4.05], ["Si", -1.35, -14.83, -4.04], ["Si", 1.32, -17.69, -1.32], ["Si", 3.98, -14.9, 1.35], ["Si", 3.76, -15.24, -1.15], ["Si", 6.7, -12.15, 1.3], ["Si", 6.72, -12.07, -1.36], ["Si", -1.33, -17.63, -1.34], ["Si", -1.38, -17.31, -4.06], ["Si", 1.27, -14.92, -1.36], ["Si", 6.62, -14.93, 1.24], ["Si", -6.69, -12.3, -6.75], ["Si", 9.4, -12.25, 1.39], ["Si", -4.01, -9.55, -6.74], ["Si", -4.04, -12.26, -6.72], ["Si", -1.37, -9.77, -4.01], ["Si", -1.42, -9.61, -6.71], ["Si", 1.53, -6.48, -4.43], ["Si", -1.38, -12.29, -4.02], ["Si", 1.38, -9.57, -1.29], ["Si", 1.36, -9.58, -4.03], ["Si", 4.05, -6.73, -1.37], ["Si", 4.06, -6.8, -4.06], ["Si", -4.04, -12.23, -4.05], ["Si", -1.35, -14.91, -1.39], ["Si", 1.37, -12.22, 1.38], ["Si", 1.31, -12.2, -1.35], ["Si", 4.03, -9.44, 1.36], ["Si", 4.04, -9.38, -1.37], ["Si", -4.02, -14.92, -1.33], ["Si", -4.03, -14.92, -4.04], ["Si", -1.35, -12.24, -1.35], ["Si", 1.38, -14.91, 1.36], ["Si", 4.02, -12.09, 4.03], ["Si", 3.98, -12.09, 1.35], ["Si", 6.68, -9.51, 4.03], ["Si", 6.72, -9.46, 1.35], ["Si", -1.12, -14.69, 1.12], ["Si", 1.35, -3.98, -4.11], ["Si", -6.7, -9.56, -4.0], ["Si", -1.42, -17.98, 1.42], ["Si", -4.08, -6.77, -4.04], ["Si", -4.06, -9.55, -4.04], ["Si", -1.42, -6.77, -1.3], ["Si", -1.52, -6.42, -4.27], ["Si", 1.37, -4.03, -1.34], ["Si", -4.02, -12.24, -1.33], ["Si", -1.2, -9.17, 1.21], ["Si", -1.4, -9.6, -1.32], ["Si", 1.65, -6.48, 1.06], ["Si", 1.13, -7.01, -1.17], ["Si", -6.66, -12.21, -1.34], ["Si", -6.7, -12.25, -4.03], ["Si", -4.03, -9.52, -1.35], ["Si", -1.6, -12.45, 1.6], ["Si", 1.31, -9.54, 4.07], ["Si", 1.39, -9.47, 1.31], ["Si", 4.09, -6.79, 4.08], ["Si", 4.14, -6.78, 1.33], ["Si", -4.09, -12.26, 1.38], ["Si", -1.37, -14.93, 4.1], ["Si", -4.01, -4.11, -1.47], ["Si", 1.33, -12.21, 4.02], ["Si", 4.11, -9.5, 6.7], ["Si", 4.03, -9.48, 4.03], ["Si", -4.03, -14.96, 4.06], ["Si", -4.04, -14.93, 1.4], ["Si", -1.38, -12.29, 4.12], ["Si", -9.36, -9.53, -4.05], ["Si", -6.71, -6.8, -1.38], ["Si", -6.59, -9.54, -1.36], ["Si", 4.05, -14.96, -9.41], ["Si", -4.03, -6.8, -1.37], ["Si", -1.29, -4.12, 1.34], ["Si", -1.31, -4.08, -1.38], ["Si", -9.06, -9.4, -1.47], ["Si", -4.02, -9.51, 1.41], ["Si", 6.66, -14.93, -6.67], ["Si", -1.37, -6.71, 1.34], ["Si", 9.43, -12.19, -6.68], ["Si", 1.4, -4.02, 1.36], ["Si", 1.42, -17.96, -9.33], ["Si", 3.97, -20.36, -6.64], ["Si", 6.33, -17.9, -4.21], ["Si", -1.41, -9.48, 4.06], ["Si", 9.49, -14.85, -3.97], ["Si", 1.32, -6.82, 4.33], ["Si", 1.35, -20.36, -6.68], ["Si", -6.68, -12.32, 1.41], ["Si", 3.98, -17.63, -6.65], ["Si", 6.63, -20.44, -4.02], ["Si", 3.94, -9.45, -9.39], ["Si", 9.65, -17.63, -4.02], ["Si", 12.07, -14.93, -1.33], ["Si", 12.1, -14.93, -4.01], ["Si", 3.95, -20.42, -4.02], ["Si", -1.33, -14.9, -12.09], ["Si", 1.28, -12.19, -9.47], ["Co", -0.03, -16.27, -10.81], ["Co", 2.69, -13.57, -10.79], ["Co", 5.39, -10.87, -10.79], ["Co", 0.04, -19.01, -8.01], ["Co", 2.72, -16.25, -7.95], ["Co", 5.4, -13.61, -8.05], ["Co", 8.03, -10.94, -7.97], ["Co", 2.63, -19.0, -5.32], ["Co", 5.33, -16.28, -5.31], ["Co", 8.07, -13.55, -5.39], ["Co", 5.24, -19.06, -2.69], ["Co", 8.21, -16.11, -2.73], ["Co", 10.78, -13.55, -2.66], ["Co", -2.71, -13.62, -10.74], ["Co", -2.66, -16.27, -8.08], ["Co", 0.0, -13.57, -8.06], ["Co", 2.54, -10.75, -8.06], ["Co", 5.38, -8.16, -8.03], ["Co", 0.0, -16.25, -5.37], ["Co", 2.68, -13.53, -5.34], ["Co", 5.35, -10.82, -5.37], ["Co", 0.06, -19.03, -2.62], ["Co", 2.64, -16.27, -2.67], ["Co", 5.46, -13.48, -2.77], ["Co", 8.01, -10.8, -2.78], ["Co", 5.19, -16.38, 0.11], ["Co", 8.03, -13.57, 0.01], ["Co", -5.37, -13.61, -8.07], ["Co", -2.73, -10.93, -8.06], ["Co", -2.7, -13.59, -5.39], ["Co", -0.05, -10.89, -5.35], ["Co", 2.63, -8.12, -5.37], ["Co", -2.69, -16.26, -2.68], ["Co", 0.0, -13.56, -2.69], ["Co", 2.69, -10.85, -2.66], ["Co", 5.37, -8.11, -2.72], ["Co", 0.08, -16.29, -0.05], ["Co", 2.62, -13.54, 0.05], ["Co", 5.37, -10.78, 0.0], ["Co", 5.32, -13.47, 2.6], ["Co", 8.06, -10.83, 2.65], ["Co", -5.37, -10.9, -5.39], ["Co", -2.75, -8.15, -5.41], ["Co", -5.34, -13.57, -2.69], ["Co", -2.73, -10.88, -2.68], ["Co", -0.05, -8.36, -2.52], ["Co", 2.72, -5.36, -2.74], ["Co", -2.68, -13.58, 0.03], ["Co", 0.06, -10.88, -0.02], ["Co", 2.71, -8.09, -0.03], ["Co", -2.75, -16.33, 2.79], ["Co", -0.03, -13.57, 2.7], ["Co", 2.65, -10.79, 2.71], ["Co", 5.39, -8.13, 2.71], ["Co", 5.39, -10.87, 5.38], ["Co", -8.02, -10.88, -2.67], ["Co", -5.34, -8.16, -2.71], ["Co", -2.66, -5.43, -2.72], ["Co", -5.34, -10.87, 0.03], ["Co", -2.73, -8.17, 0.0], ["Co", 0.03, -5.42, -0.01], ["Co", -5.36, -13.59, 2.76], ["Co", -2.8, -10.89, 2.84], ["Co", -0.1, -8.2, 2.76], ["Co", 2.8, -5.38, 2.71], ["Co", -2.73, -13.61, 5.42], ["Co", -0.04, -10.94, 5.35], ["Co", 2.7, -8.15, 5.38], ["Co", -5.36, -16.26, 5.36]]}, "notes_on_the_results": {"doubts": ["A relaxation stopped early, with forces of up to 0.08 eV/Å and pressures of up to 0.2 GPa."]}, "run_times": ["relaxations with the learned potential PET-MAD, and not DFT, 5 runs (55 to 219 atoms): 42 to 245 s each on 4 vCPUs (AMD EPYC).", "PBEsol test for moments, in VASP, 4 runs (207 to 219 atoms): 1,326 to 3,264 s each on 32 vCPUs (AMD EPYC).", "PBEsol relaxation, in VASP, 10 runs (207 to 219 atoms): 954 to 7,549 s each on 32 vCPUs (AMD EPYC, Intel Xeon).", "r²SCAN single point with optical matrix elements, in VASP, 6 runs (207 to 219 atoms): 1,421 to 3,716 s each on 32 vCPUs (AMD EPYC, Intel Xeon).", "PBEsol single point with optical matrix elements, in VASP, 6 runs (207 to 219 atoms): 939 to 3,613 s each on 32 vCPUs (AMD EPYC, Intel Xeon).", "LDA single point with optical matrix elements, in VASP, 6 runs (207 to 219 atoms): 1,078 to 3,463 s each on 32 vCPUs (AMD EPYC)."]}